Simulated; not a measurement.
{"formula": "Fe2InBr6Cl2", "space_group": "P1", "property": "band gap", "method": {"name": "HSE06, without phonons or spin–orbit coupling", "program": "dft", "known_error": "In our tests on 44 magnetic insulators of 3d metals, HSE06 missed the measured gap, mostly an edge of absorption, by 0.7 eV on average, and was usually too wide."}, "notes": ["Whether the gap is direct is judged in the zone of the magnetic cell, which is twice as large as the crystal's primitive cell and folds its bands.", "HSE06 with spin–orbit coupling isn't set up here for magnets.", "Spin–orbit coupling, which is left out, may change this gap.", "The remaining notes are on the crystal's structure and ground state.", "r²SCAN+U+rVV10 can choose the wrong magnetic order, or give one to a crystal that really has none.", "With a U, an order of the d orbitals can distort a crystal far more than it really does."], "values": {"band_gap_eV": 1.41, "gap_type": "indirect", "least_direct_gap_eV": 1.53, "band_gap_with_spin_orbit_eV": null, "sizes_of_the_largest_moments_within_atomic_spheres_μB": {"Fe": 3.83, "Cl": 0.23, "Br": 0.1}}, "structure": {"cell": {"a": 6.626, "b": 6.642, "c": 9.148, "alpha": 89.05, "beta": 88.63, "gamma": 60.44}, "sites": [["Fe", "1a", 0, 0, 0], ["Fe", "1a", 0.3247, 0.3224, 0.5342], ["In", "1a", 0.6649, 0.6582, 0.257], ["Br", "1a", 0.0159, 0.6421, 0.1125], ["Br", "1a", 0.3344, 0.6649, 0.4538], ["Br", "1a", 0.3464, 0.9993, 0.1028], ["Br", "1a", 0.6442, 0.3329, 0.1109], ["Br", "1a", 0.6658, 0.9775, 0.4529], ["Br", "1a", 0.9797, 0.3285, 0.4523], ["Cl", "1a", 0.3185, 0.3221, 0.767], ["Cl", "1a", 0.9854, 0.9801, 0.7635]], "relaxed_in": "r²SCAN+U+rVV10 (U = 2.5 eV on Fe)", "starting_structure": "a calculated one from the Alexandria database"}, "ground_state": {"method": "r²SCAN+U+rVV10", "program": "dft", "energy_above_hull_meV_per_atom": 143, "band_gap_eV": 0.93, "magnetic_order": "antiferromagnetic"}, "notes_on_the_results": {"notes": ["The remaining notes are on the crystal's structure and ground state.", "The crystal's relaxation began in space group P-3 with 11 atoms in the primitive cell, and didn't keep that symmetry."]}, "run_times": {"this_property": ["HSE06 single point with band energies, 2 runs (22 atoms, 12 k-points, bands at 4 k-points, spin-polarised): 79 to 95 s each on 32 vCPUs (Intel Xeon).", "PBEsol+U single point, 2 runs (22 atoms, 8 k-points, spin-polarised): 14 to 17 s each on 4 vCPUs (Intel Xeon).", "PBEsol+U search for the lowest filling of the orbitals (22 atoms, 8 k-points, spin-polarised, light settings): 78 s on 4 vCPUs (Intel Xeon).", "Together these used 1.7 vCPU-hours."]}}